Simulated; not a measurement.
{"formula": "Cs6Cr2O7", "space_group": "P2_1/c", "property": "lattice thermal conductivity", "of": {"temperature_K": 300}, "method": {"name": "the phonons' Boltzmann equation with three-phonon, four-phonon and isotope scattering but none by spins, and wave-like tunnelling between branches, on forces from r²SCAN+U", "program": "The DFT code, phono3py 4.13 and FourPhonon 1.3, with our own scripts for the force constants", "known_error": "In our tests near 300 K, some in PBEsol, crystals that were too anharmonic for this method or had imaginary modes came out at 0.3 to 4 times the measured value."}, "notes": ["The crystal is taken as perfectly ordered, and any mixing of its elements on one kind of site, as in a solid solution, would usually lower the conductivity, and greatly if their masses differ widely.", "The forces are those of the antiferromagnetic state that was calculated, at 0 K. Heat that the spins carry is left out, and so is their scattering of phonons. That scattering would lower the lattice's part, above all where the spins are disordered. In our test at 300 K, MnF₂, MnO and MnTe, and NiO and Fe₂O₃ with a U, came out at 0.7 to 1.4 times their measured conductivities, but Cr₂O₃ at 3.4 times.", "An element's sites are numbered in the order in which the structure lists them.", "Wavevectors q are in the reciprocal axes of the conventional cell.", "The remaining notes are on the crystal's structure and ground state.", "In our tests on oxides, the gap in r²SCAN with a U missed measured ones by 0.5 eV on average, and was about as often too wide as too narrow.", "r²SCAN+U can choose the wrong magnetic order, or give one to a crystal that really has none."], "caution": "Some of these results are doubtful; see the notes after them.", "values": {"conductivity_W_per_m_K": null}, "structure": {"cell": {"a": 7.238, "b": 9.807, "c": 12.167, "beta": 125.62}, "sites": [["Cs", "4e", 0.0993, 0.215, 0.2204], ["Cs", "4e", 0.2967, 0.5263, 0.0494], ["Cs", "4e", 0.4595, 0.145, 0.0846], ["Cr", "4e", 0.1719, 0.6331, 0.6274], ["O", "2a", 0, 0, 0], ["O", "4e", 0.0012, 0.7189, 0.0687], ["O", "4e", 0.2313, 0.5828, 0.7835], ["O", "4e", 0.4228, 0.6598, 0.6386]], "relaxed_in": "r²SCAN+U (U = 1 eV on Cr)", "starting_structure": "a calculated one from the Materials Project"}, "ground_state": {"method": "r²SCAN+U", "program": "dft", "energy_above_hull_meV_per_atom": 0, "magnetic_order": "antiferromagnetic"}, "notes_on_the_results": {"notes": ["The conductivity isn't settled, since at 300 K the calculated widths of its phonons are on average 8.1% of their frequencies, and we trust this perturbation theory only up to 8%. Without four-phonon scattering, whose calculated rates are unsure once they are so high, the mean width would be 5.0%. The fitted force constants give no imaginary phonon.", "The solution itself came to 0.51 W/(m K), as a mean over directions. That and the figures below may be far off, and count as no values. In our tests, crystals that were too anharmonic mostly came out at 0.4 to 0.9 times their measured conductivities, but CuI at 4 times. The force constants were fitted to the forces in 70 randomly displaced supercells, with Born charges found by perturbation theory with PBEsol+U, on the crystal as relaxed in that, with a U of 2.8 eV on Cr.", "By direction, the solution came to 0.50 W/(m K) along a, 0.52 along b and 0.48 along c, and its principal values are 0.48, 0.52 and 0.53. The lowest lies 11° from c.", "The heat capacity is 1.53 MJ/(m³ K). In displacements as large as classical thermal motion's, the cubic forces are 21% of the harmonic ones. The strongest bonds set that figure, which says little of a loosely held atom. Over all the modes, most of which carry little heat, the phonons' widths are on average 8.1% of their frequencies, and would be 5.0% without four-phonon scattering. Four-phonon collisions make 21% of the scattering of those that carry the heat.", "Half of the heat is carried by phonons below 26 cm⁻¹, and nine tenths below 260, in a spectrum that reaches 787 and whose widest gap runs from 399 to 659. Half is carried by free paths of over 7.3 nm, in modes that hold 0.57% of the heat capacity. Half is carried by phonons that are faster than 1.5 km/s, and half by those that live longer than 4.5 ps. These medians follow whichever modes still carry the heat, so more scattering can raise them.", "By frequency, in steps of 50 cm⁻¹ from zero, the shares of the heat are 76, 10, 2, 1, 1, 2 and 5%, with 4% above 350. By branch, counted from the lowest at each wavevector, the first 6 carry 25, 22, 20, 2, 1 and 2%, and the other 84 together 29%.", "These are the 8 modes with the largest shares of the heat on this mesh of 175 wavevectors, each with its number of equivalent wavevectors, its frequency, speed and lifetime, and their joint share: branch 3 at q = (0, 1/5, 0), ×2, 23 cm⁻¹, 3.2 km/s, 8.9 ps, 4.2%; branch 1 at q = (0, 1/5, 0), ×2, 12 cm⁻¹, 1.7 km/s, 26 ps, 3.4%; branch 1 at q = (1/7, 0, −1/5), ×2, 12 cm⁻¹, 1.7 km/s, 26 ps, 3.2%; branch 3 at q = (1/7, 0, −1/5), ×2, 21 cm⁻¹, 2.9 km/s, 8.2 ps, 3.0%; branch 3 at q = (0, 1/5, 1/5), ×4, 32 cm⁻¹, 2.8 km/s, 5.0 ps, 2.8%; branch 3 at q = (0, 0, 1/5), ×2, 22 cm⁻¹, 3.0 km/s, 7.2 ps, 2.8%; branch 3 at q = (1/7, 0, 0), ×2, 26 cm⁻¹, 3.0 km/s, 6.7 ps, 2.7%; branch 2 at q = (0, 0, 1/5), ×2, 12 cm⁻¹, 1.8 km/s, 18 ps, 2.4%. The modes nearest Γ also stand for the longer waves that the mesh misses, so their shares, and those of the lowest frequencies, depend on the mesh. The four-phonon rates are sampled at random, so the lifetime and share of a mode that is scattered mostly that way can be far off.", "It would be 18% higher without four-phonon scattering, the same with one isotope of each element, and the same by relaxation times. Tunnelling between modes gives 45% of it, or 0.23 W/(m K), which is left out of the shares of the heat above. Our own correction for the longest sound waves, which phono3py's mesh samples poorly, gives 10% of the conductivity. In grains of 100 nm, whose walls scatter every phonon, it is 0.47 W/(m K), or 92% as much. That includes 0.23 W/(m K) of tunnelling, which was calculated again with the walls' scattering added to the modes' widths. Of the heat in those grains, tunnelling aside, half is carried below 28 cm⁻¹ and nine tenths below 301, and the lowest three branches carry 62%. With tunnelling, the conductivity within such a grain is 0.47 W/(m K) along a, 0.48 along b and 0.45 along c. Tunnelling isn't calculated again for the mean values without four-phonon scattering and with one isotope of each element, but is held at 0.23 W/(m K).", "By the fitted force constants, the lowest optical mode at Γ is 32 cm⁻¹, with 96% of its kinetic energy on Cs (51% on Cs3 and 33% on Cs1); and the lowest mode of the waves that double the cell, at q = (0, 0, 1/2), is 24 cm⁻¹, with 83% of its kinetic energy on Cs (32% on Cs3 and 26% on Cs1). Under 40 cm⁻¹ the fit can be off by tens of cm⁻¹, and can hide a weak instability. A mode can be low because its atoms are heavy, so these shares needn't show which atom is held most loosely.", "At 300 K its phonons are strongly damped. Heat then also shifts their frequencies, which is left out, and can change the value by a third or more.", "A separate calculation of its harmonic spectrum, by frozen waves, found no imaginary mode at its own wavevectors."]}, "run_times": {"this_property": ["Drawing of randomly displaced supercells: 4 s on 4 vCPUs (Intel Xeon).", "r²SCAN+U single point, 74 runs (spin-polarised): from 29 s (90 atoms, 1 k-point) to 5.2 min (150 atoms, 4 k-points) on 16 vCPUs, summing to 2.0 h.", "PBEsol+U single point, 2 runs (30 atoms, 16 k-points, spin-polarised): 59 to 72 s each on 4 vCPUs (Intel Xeon).", "PBEsol+U single point (30 atoms, 54 k-points, spin-polarised): 35 s on 16 vCPUs (Intel Xeon).", "PBEsol+U search for the lowest filling of the orbitals (30 atoms, 4 k-points, spin-polarised, light settings): 2.0 min on 4 vCPUs (Intel Xeon).", "PBEsol+U relaxation (30 atoms, 16 k-points, spin-polarised, 5 steps): 21 s on 16 vCPUs (AMD EPYC).", "PBEsol+U single point with band energies, 2 runs (30 atoms, 54 k-points, spin-polarised): 1.9 min (bands at 60 k-points) and 1.9 min (bands at 26 k-points) on 16 vCPUs (Intel Xeon).", "PBEsol+U DFPT permittivity and Born charges with their ground state (30 atoms, 24 k-points, further k-points of its own for the field's response, spin-polarised): 1.9 min on 16 vCPUs (Intel Xeon).", "phono3py and FourPhonon, phonon Boltzmann transport with three-phonon scattering and randomly sampled four-phonon processes, after a fit of force constants to given forces (30 atoms, 175 three-phonon q-points): 9.3 min on 16 vCPUs (AMD EPYC).", "Together these used 36 vCPU-hours."]}}